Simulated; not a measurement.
{"formula": "C4H8ClN", "space_group": "P2_1/c", "property": "electric field gradients and quadrupole couplings", "method": {"name": "r²SCAN+rVV10", "program": "dft", "known_error": "In our tests on 74 crystals, 83 quadrupole couplings of various elements lay typically 10% from the measured ones, and within 25% four times in five, though small ones can be far off."}, "notes": ["The gradients are for atoms at rest. Vzz is the tensor's principal value of largest size. A coupling is the size of eQVzz/h, for the isotope's tabulated quadrupole moment Q (Stone, IAEA, INDC(NDS)-0833, 2021). A site's number counts its element's sites in the structure's order.", "Our tests had no ²H, and no ¹⁴N in a molecule. Where water or a CH₃, NH₃ or NH₄ group turns, a measured coupling is an average, and can be far smaller.", "The remaining notes are on the crystal's structure and ground state.", "In a crystal of molecules, the gap in r²SCAN+rVV10 was typically 35 to 45% narrower than by G₀W₀ in our tests."], "caution": "Some of these results are doubtful; see the notes after them.", "values": {"sites": {"C1": {"Vzz_1e21_V_per_m2": -2.41, "asymmetry": 0.11}, "C2": {"Vzz_1e21_V_per_m2": 1.22, "asymmetry": 0.8}, "C3": {"Vzz_1e21_V_per_m2": -2.59, "asymmetry": 0.16}, "C4": {"Vzz_1e21_V_per_m2": 3.47, "asymmetry": 0.44}, "H1": {"Vzz_1e21_V_per_m2": 2.65, "asymmetry": 0.05, "isotope": "2H", "quadrupole_coupling_size_MHz": 0.183, "highest_NQR_line_MHz": 0.14}, "H2": {"Vzz_1e21_V_per_m2": 2.68, "asymmetry": 0.05, "isotope": "2H", "quadrupole_coupling_size_MHz": 0.185, "highest_NQR_line_MHz": 0.141}, "H3": {"Vzz_1e21_V_per_m2": 2.73, "asymmetry": 0.07, "isotope": "2H", "quadrupole_coupling_size_MHz": 0.188, "highest_NQR_line_MHz": 0.145}, "H4": {"Vzz_1e21_V_per_m2": 2.67, "asymmetry": 0.06, "isotope": "2H", "quadrupole_coupling_size_MHz": 0.184, "highest_NQR_line_MHz": 0.141}, "H5": {"Vzz_1e21_V_per_m2": 3.06, "asymmetry": 0.01, "isotope": "2H", "quadrupole_coupling_size_MHz": 0.211, "highest_NQR_line_MHz": 0.159}, "H6": {"Vzz_1e21_V_per_m2": 2.57, "asymmetry": 0.04, "isotope": "2H", "quadrupole_coupling_size_MHz": 0.178, "highest_NQR_line_MHz": 0.135}, "H7": {"Vzz_1e21_V_per_m2": 2.66, "asymmetry": 0.07, "isotope": "2H", "quadrupole_coupling_size_MHz": 0.184, "highest_NQR_line_MHz": 0.141}, "H8": {"Vzz_1e21_V_per_m2": 2.55, "asymmetry": 0.06, "isotope": "2H", "quadrupole_coupling_size_MHz": 0.176, "highest_NQR_line_MHz": 0.135}, "N": {"Vzz_1e21_V_per_m2": 2.43, "asymmetry": 0.04, "isotope": "14N", "quadrupole_coupling_size_MHz": 1.2, "highest_NQR_line_MHz": 0.911}, "Cl": {"Vzz_1e21_V_per_m2": -2.31, "asymmetry": 0.8, "Vzz_axis": "at 84° to the line to its nearest atom, an H", "isotope": "35Cl", "quadrupole_coupling_size_MHz": 4.57, "highest_NQR_line_MHz": 2.52}}}, "structure": {"cell": {"a": 10.344, "b": 5.559, "c": 11.824, "beta": 123.28}, "sites": [["C", "4e", 0.0587, 0.1374, 0.1596], ["C", "4e", 0.102, 0.6212, 0.3831], ["C", "4e", 0.1901, 0.1622, 0.191], ["C", "4e", 0.196, 0.6763, 0.982], ["H", "4e", 0.1122, 0.6304, 0.2956], ["H", "4e", 0.1506, 0.0524, 0.9322], ["H", "4e", 0.1555, 0.5014, 0.9332], ["H", "4e", 0.1889, 0.6826, 0.0705], ["H", "4e", 0.305, 0.1824, 0.2141], ["H", "4e", 0.3777, 0.7147, 0.9509], ["H", "4e", 0.4103, 0.6479, 0.5883], ["H", "4e", 0.4213, 0.5489, 0.0865], ["N", "4e", 0.3608, 0.6993, 0.0296], ["Cl", "4e", 0.4826, 0.7029, 0.3441]], "relaxed_in": "r²SCAN+rVV10", "starting_structure": "a measured one from the Crystallography Open Database"}, "ground_state": {"method": "r²SCAN+rVV10", "program": "dft", "energy_above_hull_meV_per_atom": 250, "magnetic_order": "none"}, "notes_on_the_results": {"notes": ["By Löwdin's projections, Cl's p orbital along the axis of Vzz holds 1.93 electrons, and the two across it 1.88 each on average. These counts move charge from anions to cations, so they compare only between sites with like neighbours, and to about 0.03 electron. In our tests an imbalance of under 0.2 electron followed the gradient poorly.", "Where the asymmetry is near 1, Vzz's sign and axis say little.", "The remaining notes are on the crystal's structure and ground state.", "Its volume ends 7% smaller than in the measured structure from which it began. The calculation leaves out thermal and zero-point expansion."]}, "run_times": {"this_property": ["r²SCAN+rVV10 single point with electric field gradients (56 atoms, 80 k-points): 17 s on 16 vCPUs (AMD EPYC).", "r²SCAN+rVV10 single point (56 atoms, 80 k-points): 24 s on 16 vCPUs (AMD EPYC).", "Together these used 11 vCPU-minutes."]}}